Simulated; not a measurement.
{"formula": "Bi11Sb", "space_group": "Cm", "property": "electric field gradients and quadrupole couplings", "method": {"name": "r²SCAN+rVV10", "program": "dft", "known_error": "These runs use's own PAW data, which differ from the ground state's."}, "notes": ["Spin–orbit coupling is left out, which can move the gradients at and beside Bi and Sb. In our tests it moved some heavy elements' by next to nothing, and Bi's in Bi₂Se₃ by over half."], "caution": "Some of these results are doubtful; see the notes after them.", "structure": {"cell": {"a": 7.796, "b": 13.516, "c": 8.413, "beta": 108.07}, "sites": [["Bi", "2a", 0, 0, 0], ["Bi", "2a", 0.241, 0, 0.6989], ["Bi", "2a", 0.5072, 0, 0.4966], ["Bi", "4b", 0.0036, 0.1657, 0.4954], ["Bi", "4b", 0.0097, 0.3365, 1.0012], ["Bi", "4b", 0.2393, 0.3322, 0.6989], ["Bi", "4b", 0.2403, 0.1665, 0.2012], ["Sb", "2a", 0.7399, 0, 0.197]], "relaxed_in": "r²SCAN+rVV10", "starting_structure": "a guess, made by putting other elements into another crystal's structure, and relaxing or resizing it with learned potentials"}, "values": {"sites": {"Bi1": {"Vzz_1e21_V_per_m2": 8.72, "asymmetry": 0.83, "Vzz_axis": "at 13° to its shortest bond (to Sb)", "isotope": "209Bi", "quadrupole_coupling_size_MHz": 89.0, "highest_NQR_line_MHz": 14.0}, "Bi2": {"Vzz_1e21_V_per_m2": -7.41, "asymmetry": 0.31, "Vzz_axis": "at 32° to its shortest bond (to Bi)", "isotope": "209Bi", "quadrupole_coupling_size_MHz": 75.6, "highest_NQR_line_MHz": 12.5}, "Bi3": {"Vzz_1e21_V_per_m2": -5.42, "asymmetry": 0.57, "Vzz_axis": "at 51° to its shortest bond (to Bi)", "isotope": "209Bi", "quadrupole_coupling_size_MHz": 55.3, "highest_NQR_line_MHz": 8.98}, "Bi4": {"Vzz_1e21_V_per_m2": -5.05, "asymmetry": 0.76, "Vzz_axis": "at 48° to its shortest bond (to Bi)", "isotope": "209Bi", "quadrupole_coupling_size_MHz": 51.5, "highest_NQR_line_MHz": 8.16}, "Bi5": {"Vzz_1e21_V_per_m2": 9.33, "asymmetry": 0.79, "Vzz_axis": "at 13° to its shortest bond (to Sb)", "isotope": "209Bi", "quadrupole_coupling_size_MHz": 95.2, "highest_NQR_line_MHz": 15.0}, "Bi6": {"Vzz_1e21_V_per_m2": -6.21, "asymmetry": 0.48, "Vzz_axis": "at 70° to its shortest bond (to Bi)", "isotope": "209Bi", "quadrupole_coupling_size_MHz": 63.3, "highest_NQR_line_MHz": 10.4}, "Bi7": {"Vzz_1e21_V_per_m2": -6.03, "asymmetry": 0.06, "Vzz_axis": "at 60° to its shortest bond (to Bi)", "isotope": "209Bi", "quadrupole_coupling_size_MHz": 61.5, "highest_NQR_line_MHz": 10.2}, "Sb": {"Vzz_1e21_V_per_m2": -5.67, "asymmetry": 0.04, "isotope": "121Sb", "quadrupole_coupling_size_MHz": 74.5, "highest_NQR_line_MHz": 22.3}}}, "ground_state": {"method": "r²SCAN+rVV10", "program": "dft", "energy_above_hull_meV_per_atom": null, "magnetic_order": "none"}, "notes_on_the_results": {"notes": ["The gradients are for atoms at rest. Vzz is the tensor's principal value of largest size. A coupling is the size of eQVzz/h, for the isotope's tabulated quadrupole moment Q (Stone, IAEA, INDC(NDS)-0833, 2021, and for Bi arXiv:2503.19488). A site's number counts its element's sites in the structure's order.", "At Bi1, a coarser mesh of k-points changes the gradient by 5%.", "At Bi2, a coarser mesh of k-points changes the gradient by 6%.", "At Bi3, a coarser mesh of k-points changes the gradient by 10%.", "At Bi4, a coarser mesh of k-points changes the gradient by 11%.", "At Bi5, a coarser mesh of k-points changes the gradient by 5%.", "At Bi6, a coarser mesh of k-points changes the gradient by 6%.", "At Bi7, a coarser mesh of k-points changes the gradient by 7%.", "By Löwdin's projections in the DFT code, Bi1's p orbital along the axis of Vzz holds 0.99 electrons, and the two across it 1.04 each on average; Bi2's p orbital along the axis of Vzz holds 1.08 electrons, and the two across it 1.03 each on average; Bi5's p orbital along the axis of Vzz holds 0.99 electrons, and the two across it 1.05 each on average. These counts move charge from anions to cations, so they compare only between sites with like neighbours, and to about 0.03 electron. In our tests an imbalance of under 0.2 electron followed the gradient poorly.", "At Sb, a coarser mesh of k-points may change the gradient by up to a quarter, or by 0.04 × 10²¹ V/m² where it is small.", "Where the asymmetry is near 1, Vzz's sign and axis say little."]}, "run_times": {"this_property": ["r²SCAN+rVV10 single point with electric field gradients (12 atoms, 8×8×8 k-mesh): 61 s on 16 vCPUs (Intel Xeon).", "r²SCAN+rVV10 single point with electric field gradients on a coarser k-mesh as a check (12 atoms, 240 k-points): 3.4 min on 4 vCPUs (Intel Xeon).", "r²SCAN+rVV10 single point (12 atoms, 100 k-points): 30 s on 16 vCPUs (AMD EPYC).", "Together these used 38 vCPU-minutes."]}}